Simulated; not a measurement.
{"formula": "CaBiPuO6", "space_group": "P-31c", "property": "Bader charges", "method": {"name": "r²SCAN+U (U = 1 eV on Pu), with Bader's analysis of the density", "program": "our DFT code", "known_error": "In our tests on over 100 crystals, our DFT code's and VASP's mean charges of an element differed by 0.01 e in the median, and by about 0.3 e at most, in perchlorates, where our DFT code's match a calculation with all the electrons."}, "notes": ["A Bader charge is not an oxidation state: in a salt it's usually smaller, and in an alloy it also counts how the atoms share the space.", "Our own script averages the atoms' charges, and gives any maximum of the density on a bond between two like atoms of a non-metal or metalloid to those atoms.", "The values leave out spin–orbit coupling.", "The remaining notes are on the crystal's structure and ground state.", "With spin–orbit coupling a gap in r²SCAN+U is usually too narrow, so it needn't be nearer the real one than the gap without.", "r²SCAN+U can choose the wrong magnetic order, or give one to a crystal that really has none."], "caution": "The crystal's structure or ground state is in some doubt; see the notes after the results.", "values": {"mean_charges_e": {"Ca": 1.67, "Bi": 2.0, "Pu": 2.72, "O": -1.07}, "mean_basin_volumes_Å3": {"Ca": 12.9, "Bi": 18.4, "Pu": 13.1, "O": 15.4}}, "structure": {"cell": {"a": 5.814, "c": 9.354}, "sites": [["Ca", "2b", 0, 0, 0], ["Bi", "2c", "1/3", "2/3", 0.25], ["Pu", "2d", "2/3", "1/3", 0.25], ["O", "12i", 0.0427, 0.3761, 0.6336]], "relaxed_in": "r²SCAN+U (U = 1 eV on Pu)", "starting_structure": "a calculated one from the Alexandria database"}, "ground_state": {"method": "r²SCAN+U", "program": "our DFT code", "energy_above_hull_meV_per_atom": 147, "magnetic_order": "antiferromagnetic", "kind_of_order_is_decided_in_this_method": false}, "notes_on_the_results": {"notes": ["The remaining notes are on the crystal's structure and ground state.", "The ground state's moments on plutonium are the spins alone, without the orbital moments that spin–orbit coupling brings. The real moments on plutonium, and their order, may be quite different, or they may vanish.", "The magnetic order is undecided, since the lowest states are too close to rank with confidence.", "The ground state's band edges weren't searched for again with spin–orbit coupling, so its gap with that may be too wide."]}, "run_times": {"this_property": ["Our DFT code, r²SCAN+U single point with Bader charges (36 atoms, 96 k-points, spin-polarised): 5.2 min on 16 vCPUs (Intel Xeon)."]}}